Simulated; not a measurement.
{"formula": "NaLiSiAs2", "space_group": "C2/m", "property": "spin–orbit splittings at the band edges", "method": {"name": "r²SCAN with spin–orbit coupling", "program": "dft", "known_error": "In our tests on 11 semiconductors with no atom heavier than tellurium, r²SCAN's split-off energies were typically 5% under the measured ones (in Carrier and Wei, arXiv:cond-mat/0403409), while its gaps are usually too narrow, and its spin splittings have had only one test against measurement (Sakano et al., arXiv:1205.3005)."}, "notes": ["The bands, and so the gap, were made self-consistent with spin–orbit coupling, with no atom moved.", "The crystal has an inversion, which with time reversal keeps every level twofold, so no band's spins are split.", "Coordinates of k are in the reciprocal axes of the conventional cell."], "caution": "The crystal's structure or ground state is in some doubt; see the notes after the results.", "values": {"r²SCAN_gap_without_the_coupling_eV": 0.28, "r²SCAN_gap_with_the_coupling_eV": 0.28, "valence_top_at": "zone-boundary point k = (1, 0, 0)", "conduction_bottom_at": "Γ", "valence_spin_splitting_meV": 0, "valence_spin_splitting_coefficient_α_eV_Å": 0, "conduction_spin_splitting_meV": 0, "conduction_spin_splitting_coefficient_α_eV_Å": 0}, "structure": {"cell": {"a": 13.546, "b": 3.872, "c": 9.863, "beta": 124.68}, "sites": [["Na", "4i", 0.2026, 0, 0.1379], ["Li", "4i", 0.3492, 0, 0.5848], ["Si", "4i", 0.0357, 0, 0.6803], ["As", "4i", 0.1554, 0, 0.5777], ["As", "4i", 0.4399, 0, 0.155]], "relaxed_in": "r²SCAN", "starting_structure": "a calculated one from the Alexandria database"}, "ground_state": {"method": "r²SCAN", "program": "dft", "energy_above_hull_meV_per_atom": 46, "magnetic_order": "none"}, "notes_on_the_results": {"notes": ["Without the coupling, neither edge is a threefold level that lies clear of the other bands, so no split-off energy is given.", "The remaining notes are on the crystal's structure and ground state.", "In r²SCAN, a gap as narrow as this crystal's is often half the real one, or less."]}, "run_times": {"this_property": ["r²SCAN+SOC single point with band energies (10 atoms, 81 k-points, with a search for the band edges over many further k-points): 12 s on 16 vCPUs (Intel Xeon)."]}}